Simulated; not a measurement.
{"formula": "PdGeTe3", "space_group": "C2/m", "property": "orbital make-up of the electronic states", "method": {"name": "r²SCAN+rVV10, with Löwdin's projections of the states", "program": "our DFT code", "known_error": "In our tests on 61 crystals, our DFT code and VASP agreed within 0.05 eV on a centre and 1 point on a share nine times in ten, but another choice of orbitals often changes a share by 10 to 60% of itself, and typically moves a centre by 0.1 eV, or by 0.3 for an early metal's d and 0.7 for a metal's p."}, "notes": ["Our DFT code projects the states on free atoms' orbitals, made orthogonal by Löwdin's method, and our own script averages over energy, so counts and shares are approximate.", "A shell's centre is the mean energy of the middle 80% of its filled states, over all its element's atoms, and its marks are the means around their 10% and 90% points. Its count includes its share of the bonds, so a formally empty shell has one too.", "Energies are from the valence-band top, and states are counted down to −12 eV, or −17 for Ge 4s, Ge 4p, Te 5s and Te 5p. A shell may have gaps between its marks, so its centre is a mean and needn't be a level. Weight in a distant band can pull a mark far out, and the centre too.", "The shares of the highest filled and the lowest empty state are means over any states that are degenerate with them. Those within 0.3 eV can differ, since a flatter band nearby can outweigh that state.", "The rest of the states lies in shells that aren't named, such as most elements' outer s, or in no orbital, as between the atoms. Most metals' empty p shells aren't projected on, so their neighbours' counts and shares take in part of that weight.", "These states are calculated without spin–orbit coupling, which would split Te 5p.", "The remaining notes are on the crystal's structure and ground state.", "Without spin–orbit coupling, a narrow gap in r²SCAN+rVV10 of a compound of Sb, Te, Hg or Tl can be too wide as well as too narrow."], "caution": "The crystal's structure or ground state is in some doubt; see the notes after the results.", "values": {"filled_shells": {"Pd 4d": {"electrons_per_atom": 9.2, "centre_eV": -2.88, "lower_mark_eV": -4.7, "upper_mark_eV": -1.5}, "Ge 4s": {"electrons_per_atom": 1.4, "centre_eV": -9.57, "lower_mark_eV": -13.0, "upper_mark_eV": -5.8}, "Ge 4p": {"electrons_per_atom": 2.5, "centre_eV": null, "lower_mark_eV": null, "upper_mark_eV": -2.0}, "Te 5s": {"electrons_per_atom": 1.8, "centre_eV": -11.33, "lower_mark_eV": -12.8, "upper_mark_eV": -5.9}, "Te 5p": {"electrons_per_atom": 4.1, "centre_eV": -2.89, "lower_mark_eV": -5.8, "upper_mark_eV": -0.8}}, "shares_within_0.3_eV_of_the_valence_band_top_percent": {"Te 5p": 90, "Pd 4d": 6, "Ge 4p": 1, "Te 5s": 1, "the rest": 2}, "shares_within_0.3_eV_of_the_conduction_band_bottom_percent": {"Te 5p": 54, "Ge 4s": 19, "Pd 4d": 9, "Ge 4p": 6, "Te 5s": 4, "the rest": 8}, "shares_of_the_highest_filled_state_percent": {"Te 5p": 87, "Pd 4d": 10, "the rest": 2}, "shares_of_the_lowest_empty_state_percent": {"Te 5p": 58, "Ge 4s": 25, "Te 5s": 2, "Ge 4p": 2, "Pd 4d": 2, "the rest": 11}}, "structure": {"cell": {"a": 15.896, "b": 3.938, "c": 9.96, "beta": 104.41}, "sites": [["Pd", "4i", 0.1203, 0, 0.4692], ["Ge", "4i", 0.4112, 0, 0.1941], ["Te", "4i", 0.1322, 0, 0.979], ["Te", "4i", 0.3097, 0, 0.3638], ["Te", "4i", 0.4207, 0, 0.7083]], "relaxed_in": "r²SCAN+rVV10", "starting_structure": "a calculated one from the Alexandria database"}, "ground_state": {"method": "r²SCAN+rVV10", "program": "our DFT code", "energy_above_hull_meV_per_atom": 82, "magnetic_order": "none"}, "notes_on_the_results": {"notes": ["Part of Ge 4p lies far down, among the s bands, which pull its lower mark down to −11.6 eV, and can pull its centre too, which comes out at −4.83 eV, so neither is given as a value.", "The remaining notes are on the crystal's structure and ground state.", "The crystal's relaxation moved far from the starting structure."]}, "run_times": {"this_property": ["Our DFT code, r²SCAN+rVV10 single point with density of states (10 atoms, 192 k-points, 1,350-point k-mesh for the density of states): 64 s on 16 vCPUs (AMD EPYC)."]}}